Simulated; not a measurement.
{"formula": "GeNTe", "space_group": "Cm", "property": "refractive index and optical absorption", "method": {"name": "r²SCAN+rVV10 by independent particles, moved to HSE06's gap, without excitons, local fields, phonons or spin–orbit coupling", "program": "dft", "known_error": "In our tests on 54 crystals with direct gaps over 1.2 eV, it missed the refractive index measured below the gap by 3% on average, while Abbe numbers were about a quarter too high, and absorption near the edge was often only half the measured."}, "notes": ["Local fields would lower the index and the absorption most for light polarised perpendicular to its layers. In our tests on four layered semiconductors, that index less the one within the layers was 0.2 to 0.6 too high, so a large birefringence may be half the real one, and a small one many times too small or of the wrong sign. If p, d or f levels of Te form a band edge, spin–orbit coupling mixes them, which can brighten a weak or forbidden transition, though not one that parity forbids, and can shrink the spread between polarisations.", "The onsets share the error of HSE06's gap. In our tests on 150 semiconductors to which it gave 1 to 4 eV, HSE06 missed the measured gap by 0.3 eV on average, and was up to about 1 eV too narrow in ionic ones.", "The remaining notes are on the crystal's structure and ground state.", "The gap in r²SCAN+rVV10 is typically 20 to 30% too narrow, by our tests.", "With spin–orbit coupling a gap in r²SCAN+rVV10 is usually too narrow, so it needn't be nearer the real one than the gap without."], "caution": "Some of these results are doubtful; see the notes after them.", "values": {"refractive_index_at_long_wavelengths": 2.72, "electronic_permittivity": 7.42, "refractive_index_at_589_nm": 3.15, "refractive_index_at_589_nm_by_polarisation": {"perpendicular to the ab plane": 2.68, "along a": 3.36, "along b": 3.36}, "birefringence_at_long_wavelengths": 0.471, "birefringence_at_589_nm": 0.679, "abbe_number": null, "onset_of_direct_absorption_at_1_per_μm_eV": 2.38, "onset_above_band_gap_eV": 0.8, "onset_of_direct_absorption_at_10_per_μm_eV": 2.62, "direct_absorption_at_589_nm_per_μm": 0, "efficiency_of_an_ideal_solar_cell_0.5_μm_thick_by_direct_absorption_percent": 9.4}, "structure": {"cell": {"a": 6.757, "b": 3.906, "c": 13.755, "beta": 102.29}, "sites": [["Ge", "2a", 0, 0, 0], ["Ge", "2a", 0.121, 0, 0.5096], ["N", "2a", 0.481, 0, 0.2263], ["N", "2a", 0.6255, 0, 0.2804], ["Te", "2a", 0.2836, 0, 0.8852], ["Te", "2a", 0.5042, 0, 0.6245]], "relaxed_in": "r²SCAN+rVV10", "starting_structure": "a calculated one from the Alexandria database"}, "ground_state": {"method": "r²SCAN+rVV10", "program": "dft", "energy_above_hull_meV_per_atom": 173, "magnetic_order": "none"}, "notes_on_the_results": {"notes": ["Every transition is moved up by 0.35 eV, which makes the least direct gap 2.23 eV, as in HSE06. The band gap in HSE06 is 1.59 eV, and without phonons nothing is absorbed between the two.", "The transition across r²SCAN+rVV10's least direct gap, at Γ, is weak: its Kane energy 2|p|²/m is 0.60 eV, as a mean over polarisations. The first transition at that point whose mean Kane energy is 1 eV or more lies 0.54 eV higher.", "Some polarisation reaches 1 per μm at 2.32 eV, and at 2.48 eV all of them do, a spread of 0.16 eV. The first polarisation lies perpendicular to the ab plane and the last along a, 89° apart.", "Up to 9 eV, the mean ε₂, smoothed by 0.1 eV, has peaks of 15 at 3.9 eV and 3.8 at 7.9 eV.", "The mean index rises by 0.6204 from 656 to 486 nm, for an Abbe number of 3.5, which doesn't count, since the crystal absorbs at or near those wavelengths.", "Sunlight (AM1.5G) offers 26.0 mA/cm² above the band gap of 1.59 eV, of which a film 500 nm thick on a mirror, with no reflection at its front, absorbs 8.1 by direct transitions. With only the radiative loss of a perfect absorber with that gap, a film's efficiency would be 9.4%. With so indirect a gap a real film also absorbs with a phonon's help, as silicon does, and could be far more efficient.", "Spin–orbit coupling, which is left out, narrows the least direct gap by 0.15 eV, and may move the onsets by as much. The absorption at 589 nm could then be much stronger.", "The remaining notes are on the crystal's structure and ground state.", "The crystal's relaxation moved far from the starting structure."]}, "run_times": {"this_property": ["HSE06 single point with band energies (6 atoms, 98 k-points, bands at 9 k-points): 24 s on 16 vCPUs (AMD EPYC).", "r²SCAN+rVV10 single point with independent-particle optics (6 atoms, 98 k-points, 67 bands, k·p interpolation between the k-points): 38 s on 4 vCPUs (AMD EPYC).", "r²SCAN+rVV10 single point with independent-particle optics (6 atoms, 98 k-points, 1 k-point for the optics, 12 empty bands): 26 s on 4 vCPUs (AMD EPYC).", "Together these used 11 vCPU-minutes."]}}